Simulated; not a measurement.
{"formula": "CeMgPt", "space_group": "P-62m", "property": "magnetic ground state among collinear orders", "method": {"name": "r²SCAN", "program": "dft", "known_error": "On compounds of Ce, Yb and the actinides in our tests, it told rightly whether a magnet has a net moment or is an antiferromagnet in 29 of 41, and gave moments to 30 of 43 that have no magnetic order."}, "notes": ["The moments are spins alone, and a site's is that within a sphere whose radius is about 0.4 of its atom's shortest bond.", "The values with spin–orbit coupling rest on a further run, with no atom moved and the spins started along c. All the others leave it out.", "The polarisation is averaged over about 0.1 eV.", "r²SCAN leaves the 4f electron of trivalent Ce at the Fermi level, which can make an insulator a metal. A partly filled 4f shell has several states in r²SCAN, and a calculation can end in one that is up to 0.1 eV per atom above the lowest.", "r²SCAN can give a metal moments that are too large, or that the real one lacks, and can choose the wrong order.", "The moment on Ce is the spin alone, without the orbital moment, which opposes the spin and is usually larger."], "caution": "Some of these results are doubtful; see the notes after them.", "structure": {"cell": {"a": 7.594, "c": 4.099}, "sites": [["Ce", "3f", 0.4158, 0, 0], ["Mg", "3g", 0.7637, 0, 0.5], ["Pt", "1a", 0, 0, 0], ["Pt", "2d", "1/3", "2/3", 0.5]], "relaxed_in": "r²SCAN", "starting_structure": "a measured one from the Crystallography Open Database"}, "values": {"magnetic_order": "ferromagnetic", "kind_of_order_is_decided_in_this_method": false, "net_moment_μB_per_formula_unit": 1.21, "magnetisation_T": 0.21, "site_moments_μB": {"Ce": 1.0}, "spin_polarisation_at_fermi_level_percent": 37, "with_spin_orbit": {"sizes_of_spin_moments_μB": {"Ce": 0.97}, "net_spin_moment_μB_per_formula_unit": 1.17}, "without_it_on_the_same_k_points": {"sizes_of_spin_moments_μB": {"Ce": 1.01}, "net_spin_moment_μB_per_formula_unit": 1.23}, "list_of_orders_from_another_structure_or_filling": [{"order": "spins opposed in 1/3 of the Ce–Ce pairs at 3.94 Å, none at 4.08 Å and 2/3 at 5.45 Å", "energy_meV_per_magnetic_atom": -62}, {"order": "spins opposed in 2/3 of the Ce–Ce pairs at 3.94 Å, all at 4.08 Å and none at 5.45 Å", "energy_meV_per_magnetic_atom": -58}, {"order": "spins opposed in 2/3 of the Ce–Ce pairs at 3.94 Å, none at 4.08 Å and none at 5.45 Å", "energy_meV_per_magnetic_atom": -39}, {"order": "spins opposed in 2/3 of the Ce–Ce pairs at 3.94 Å, all at 4.08 Å and 2/3 at 5.45 Å", "energy_meV_per_magnetic_atom": -32}, {"order": "parallel spins", "energy_meV_per_magnetic_atom": 0}]}, "ground_state": {"method": "r²SCAN", "program": "dft", "energy_above_hull_meV_per_atom": 0}, "notes_on_the_results": {"notes": ["By their coarse meshes of k-points, the list's energies can be several meV off.", "The magnetic order is undecided, since the lowest states are too close to rank with confidence. One of them has opposed spins and no net moment, and the values are for another.", "This is the lowest state found from nine collinear starts. The list's distances and energies, per Ce, are from rougher runs with fewer k-points, on the structure to which parallel spins first relaxed. With the two compared states relaxed and with the full k-points, the best other state lies 3.2 meV per Ce higher. The list leaves out further states, from −23 up.", "Parallel spins gain 68 meV per Ce in another structure, to which an opposed order led, and the comparison allows for that. Much of that gain may come from another filling of the f orbitals, and not from the atoms' moves.", "The list is from before parallel spins gained 68 meV per Ce, so its differences hold much of that gain, and aren't couplings of the spins."]}}